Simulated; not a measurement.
{"formula": "InGa14Bi", "space_group": "Amm2", "property": "plasma frequency and Fermi velocity", "method": {"name": "r²SCAN", "program": "The DFT code and BoltzTraP2 26.3.1", "known_error": "In our tests on 28 metals, its plasma frequencies missed the measured ones by 13% in the median and were mostly too high, most of all in the magnets Fe and FeSn, at 1.7 and 2.6 times the measured."}, "notes": ["BoltzTraP2 interpolated the bands from 5517 irreducible k-points. The sums over the Fermi surface are at 300 K, without spin–orbit coupling. The plasma frequency is Drude's, unscreened. All electrons are taken to have one mean free path λ, which isn't calculated. Correlations that make electrons heavier are left out."], "caution": "The crystal's structure or ground state is in some doubt; see the notes after the results.", "values": {"plasma_frequency_eV": 6.1, "rms_fermi_velocity_1e5_m_per_s": 8.62, "resistivity_times_mean_free_path_1e-16_ohm_m2": 12.3, "lowest_plasma_frequency_eV": 5.86, "highest_plasma_frequency_eV": 6.45, "resistivity_times_mean_free_path_along_best_axis_1e-16_ohm_m2": 11.0, "resistivity_times_mean_free_path_along_worst_axis_1e-16_ohm_m2": 13.4}, "structure": {"cell": {"a": 7.625, "b": 7.761, "c": 10.935}, "sites": [["In", "2a", 0, 0, 0], ["Ga", "2b", 0.5, 0, 0.0714], ["Ga", "2b", 0.5, 0, 0.5866], ["Ga", "4c", 0.2995, 0, 0.7943], ["Ga", "4c", 0.3138, 0, 0.282], ["Ga", "4d", 0, 0.202, 0.7652], ["Ga", "4e", 0.5, 0.2523, 0.9062], ["Ga", "8f", 0.2512, 0.2466, 0.5987], ["Bi", "2a", 0, 0, 0.4345]], "relaxed_in": "r²SCAN", "starting_structure": "a calculated one from the Alexandria database"}, "ground_state": {"method": "r²SCAN", "program": "dft", "energy_above_hull_meV_per_atom": 137, "magnetic_order": "none"}, "notes_on_the_results": {"notes": ["The plasma frequency is 6.45 eV along b, 5.99 along a and 5.86 along c, with a root mean square of 6.10. On their own k-mesh, these sums have 0.39 states per eV and atom at the Fermi level.", "The resistivity times λ is 11.0 × 10⁻¹⁶ Ω m² along b, 12.7 along a and 13.4 along c, with a harmonic mean of 12.3.", "The remaining notes are on the crystal's structure and ground state.", "The crystal's relaxation moved far from the starting structure."]}, "run_times": {"this_property": ["r²SCAN single point with band energies, 15 runs (16 atoms, 144 k-points): from 15 s (bands at 48 k-points) to 4.8 min (bands at 1,379 k-points) on 16 vCPUs, summing to 27 min.", "BoltzTraP2, band interpolation and Boltzmann transport, 5 runs (16 atoms): from 6 s (9 bands, 48 irreducible k-points) to 29 s (10 bands, 2,035 irreducible k-points) on 4 vCPUs (AMD EPYC), summing to 71 s.", "BoltzTraP2, band interpolation and Boltzmann transport (16 atoms, 10 bands, 5,517 irreducible k-points): 3.2 min on 32 vCPUs (AMD EPYC).", "Together these used 9.0 vCPU-hours."]}}